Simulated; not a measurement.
{"formula": "LaCo6Zn6", "space_group": "Immm", "property": "Bader charges", "method": {"name": "r²SCAN, with Bader's analysis of the density", "program": "our DFT code", "known_error": "In our tests on over 100 crystals, our DFT code's and VASP's mean charges of an element differed by 0.01 e in the median, and by about 0.3 e at most, in perchlorates, where our DFT code's match a calculation with all the electrons."}, "notes": ["Sites are numbered by element in the order of the structure's list, and are given only where an element's atoms differ by 0.05 e or more.", "A Bader charge is not an oxidation state: in a salt it's usually smaller, and in an alloy it also counts how the atoms share the space.", "Our own script averages the atoms' charges, and gives any maximum of the density on a bond between two like atoms of a non-metal or metalloid to those atoms.", "Electrons between the atoms, as in an electride, count as an atom's unless the density has a maximum there.", "The remaining notes are on the crystal's structure and ground state.", "r²SCAN puts the magnetic metals Cr, Fe and Co too low in energy beside many of their compounds, so one that has been made can seem unstable, most of all where that element is among its competing phases.", "r²SCAN can give a metal moments that are too large, or that the real one lacks, and can choose the wrong order."], "structure": {"cell": {"a": 4.881, "b": 8.675, "c": 8.584}, "sites": [["La", "2a", 0, 0, 0], ["Co", "4h", 0, 0.2579, 0.5], ["Co", "8k", 0.25, 0.25, 0.25], ["Zn", "4g", 0, 0.3421, 0], ["Zn", "4i", 0, 0, 0.3536], ["Zn", "4j", 0.5, 0, 0.2166]], "relaxed_in": "r²SCAN", "starting_structure": "a guess, made by putting other elements into a known structure and scaling its cell"}, "values": {"mean_charges_e": {"La": 1.44, "Co": -0.23, "Zn": -0.01}, "charges_of_unlike_sites_e": {"Zn1": 0.03, "Zn2": 0.03, "Zn3": -0.08}, "mean_basin_volumes_Å3": {"La": 19.6, "Co": 13.3, "Zn": 13.8}}, "ground_state": {"method": "r²SCAN", "program": "our DFT code", "energy_above_hull_meV_per_atom": 66, "magnetic_order": "ferromagnetic"}, "run_times": {"this_property": ["Our DFT code, r²SCAN single point with Bader charges (13 atoms, 500 k-points, spin-polarised): 88 s on 16 vCPUs (Intel Xeon)."]}}